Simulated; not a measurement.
{"material": "amorphous Al₃₅Hf₃₅Zr₃₀ oxide", "nominal_atomic_percent": {"Al": 12.39, "Hf": 12.39, "O": 64.6, "Zr": 10.62}, "how_its_cells_were_made": "The learned potential PET-MAD-S 1.6 cooled 6 melts of about 97 atoms (starting temperature 4100 to 4500 K) at 90 to 99 K/ps, with its pressure corrected to DFT's, to 45% of their starting temperature, and then to 300 K in a few ps. VASP, in r²SCAN+rVV10 without spin, then relaxed each glass's atoms and volume at 0 K. Springs kept the hot anions from pairing. So fast a quench leaves more disorder than a real glass has, and the composition may really crystallise or unmix.", "cell": "Number 1 of 6. One cell's values scatter about the glass's.", "atoms_in_the_cell": {"Al": 12, "Hf": 12, "O": 64, "Zr": 11}, "structure": {"method": "A learned potential's quench, last relaxed in r²SCAN+rVV10 by our DFT code.", "cubic_cell_side_angstrom": 10.61, "positions_angstrom": {"Al": [[6.29, 9.18, 2.11], [0.79, 7.85, 8.77], [5.96, 1.34, 1.61], [6.87, 10.2, 9.82], [9.58, 10.29, 10.38], [5.86, 7.6, 4.59], [8.26, 7.75, 5.86], [3.19, 7.22, 5.81], [3.07, 9.42, 7.83], [10.21, 8.82, 2.37], [9.21, 0.36, 6.57], [3.86, 3.48, 1.02]], "Hf": [[8.89, 0.71, 3.13], [4.32, 6.8, 1.01], [0.84, 5.32, 6.54], [1.26, 2.07, 1.6], [6.67, 4.02, 2.65], [5.24, 3.81, 6.48], [1.7, 1.81, 6.12], [0.3, 2.84, 9.24], [1.03, 5.87, 0.93], [0.45, 8.91, 5.55], [3.42, 5.02, 3.7], [4.37, 1.77, 4.45]], "O": [[10.37, 9.7, 3.86], [7.84, 5.37, 1.85], [1.93, 7.06, 9.91], [9.83, 6.26, 10.37], [4.17, 8.33, 6.98], [5.06, 5.32, 2.29], [7.43, 6.87, 4.46], [1.51, 8.79, 7.41], [9.72, 10.25, 1.5], [7.19, 6.19, 9.55], [2.48, 6.39, 7.23], [0.12, 5.4, 2.59], [0.41, 0.28, 6.16], [3.11, 2.12, 0.17], [5.81, 1.25, 9.12], [8.28, 0.79, 9.9], [5.13, 8.51, 3.29], [7.54, 0.49, 7.27], [4.76, 10.39, 4.87], [0.49, 3.32, 5.65], [5.52, 1.81, 6.13], [2.92, 3.3, 2.56], [10.49, 6.75, 7.81], [6.11, 10.41, 0.8], [9.55, 1.92, 7.57], [3.1, 10.04, 9.49], [1.79, 1.89, 8.14], [2.41, 8.54, 4.77], [2.54, 0.93, 4.47], [3.41, 4.93, 0.14], [6.51, 8.53, 6.0], [8.97, 3.64, 9.3], [8.21, 4.14, 4.13], [9.98, 7.11, 5.13], [7.81, 6.81, 7.28], [0.86, 3.79, 0.4], [9.48, 4.83, 6.74], [0.24, 9.24, 9.72], [3.3, 3.25, 5.6], [2.69, 6.18, 2.21], [5.98, 9.3, 8.58], [8.96, 7.64, 2.32], [10.38, 2.08, 2.78], [7.22, 3.54, 7.01], [2.04, 5.8, 4.94], [0.87, 8.0, 1.54], [0.37, 1.22, 10.5], [9.18, 9.19, 6.4], [4.52, 6.47, 4.87], [4.58, 6.89, 9.59], [8.19, 8.96, 10.26], [1.32, 4.43, 8.33], [8.77, 1.26, 5.07], [3.53, 8.66, 1.42], [5.35, 3.74, 4.28], [3.63, 0.37, 7.19], [4.63, 0.89, 2.64], [6.19, 7.69, 1.15], [4.19, 3.44, 8.25], [5.04, 5.63, 7.37], [5.56, 3.01, 1.11], [7.48, 9.92, 3.1], [7.37, 2.01, 2.48], [2.01, 0.12, 1.97]], "Zr": [[8.06, 7.08, 0.55], [8.91, 5.62, 8.56], [3.39, 9.75, 3.37], [3.37, 5.4, 8.74], [1.93, 9.44, 0.44], [8.97, 3.2, 5.72], [7.64, 2.15, 8.53], [5.67, 10.36, 6.68], [3.73, 1.53, 8.98], [9.11, 5.96, 3.5], [5.99, 7.32, 8.08]]}}, "density": {"method": "The volume that VASP's r²SCAN+rVV10 gave after the learned potential's quench.", "known_error": "It was 4% from the measured density (root mean square) in 45 oxide glasses and dense films.", "g_per_cm3": 6.25}, "thermal_conductivity": {"method": "Calculated by the harmonic theory of Allen and Feldman, in r²SCAN+rVV10 without spin, by our plane-wave PAW DFT code. That relaxed the cell's atoms again at its volume, to 0.003 eV/Å, and found its force constants by perturbation theory, at 500 eV and Γ. They were interpolated to 4×4×4 wavevectors, with the long-ranged forces of the Born charges. A mode's diffusivity sums its couplings to the others by the heat flux, and we gave that sum's delta function a Gaussian's standard deviation of 1.2 meV, which is four spacings of the lower half of the modes. The modes have Bose–Einstein statistics, and the structure is frozen at every temperature. Anharmonicity, the long free paths of sound waves, any electrons' heat and a film's interfaces are left out.", "known_error": "It usually reads low, and it failed its check on films. For about 55 bulk oxide glasses at room temperature, it gave a median 0.8 of the measured value, and 0.65 to 1.1 for eight in ten. About a quarter of those were measured as diffusivities, which we multiplied by our own heat capacities. For 19 oxide and nitride films the median was 0.8 too, but that range was 0.5 to 1.6, and it predicted the changes between one laboratory's films no better than assuming none. In–Zn and In–Ga–Zn oxides read 0.45 to 0.75, and no oxide of Hf or Zr could be checked. Other temperatures are nearly unchecked, and the cold values can be much lower still, as Si₃N₄'s was at 100 K.", "at_300_k_w_per_m_k": 0.933, "along_x_y_and_z_at_300_k_w_per_m_k": [0.934, 0.965, 0.901], "by_temperature_w_per_m_k": {"100 K": 0.411, "150 K": 0.604, "200 K": 0.749, "250 K": 0.856, "300 K": 0.933, "400 K": 1.03, "500 K": 1.09, "600 K": 1.12}}, "dielectric_response": {"method": "Perturbation theory in r²SCAN+rVV10 by our DFT code, on a shifted 2×2×2 mesh, with the ions' part from the harmonic modes at Γ. One soft mode can dominate that part in a cell.", "known_error": "These weren't themselves checked against measurements. In 356 oxide cells both constants were a median 2% above those of a method in VASP, whose static constant erred by about 25% against measured oxides. That one was 1.6 to 1.8 times too high for five of nine films with much La or Zr, and only 0.4 to 0.6 of the four highest measured constants, those of Nb₂O₅, SrTa₂O₆, LaLuO₃ and a bismuth borate.", "electronic_dielectric_constant": 3.99, "static_dielectric_constant": 18.8, "mean_born_charges_e": {"Al": 2.96, "Hf": 4.98, "O": -2.35, "Zr": 5.05}}, "run_times": ["r²SCAN+rVV10 relaxation, perturbation theory with a field and Allen–Feldman sums in our DFT code (99 atoms): 639 s on 16 vCPUs (AMD EPYC)."]}